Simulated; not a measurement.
{"formula": "Au3P11", "space_group": "Cm", "property": "relaxed structure and formation energy", "method": {"name": "r²SCAN", "program": "dft", "known_error": "On compounds other than oxides and halides in our tests, it missed measured formation enthalpies by 0.06 eV per atom and volumes by 1.6% on average. Its competing phases and elements may have used any of our builds. Put on one zero, their energies agreed within 0.13 meV per atom in nine of ten, but about one magnetic run in fifty ended in another state."}, "notes": ["The values with spin–orbit coupling rest on a further run, with no atom moved. All the others leave it out.", "The hull is built from a list of measured and predicted phases of these elements, in the same method. Most of those were relaxed by a learned potential and then loosely by DFT, which in a few left the potential's cell as it was.", "In our tests the cohesive energies of 22 transition metals missed by 0.4 eV per atom on average, and a compound carries its elements' errors in proportion.", "A label such as Au1 counts that element's sites, in the structure's order.", "The formation energy is relative to fcc Au and black P (measured enthalpies usually start from red P or else from white P, which lies higher)."], "caution": "Some of these results are doubtful; see the notes after them.", "values": {"formation_energy_eV_per_atom": -0.074, "energy_above_hull_meV_per_atom": 20, "cohesive_energy_eV_per_atom": 3.47, "band_gap_eV": 0.68, "gap_is_direct": false, "least_direct_gap_eV": 1.06, "density_g_per_cm3": 5.58, "volume_Å3_per_atom": 19.79, "magnetic_order": "none", "formation_energy_with_spin_orbit_eV_per_atom": -0.077, "band_gap_with_spin_orbit_eV": 0.67, "least_direct_gap_with_spin_orbit_eV": 1.03, "dimensions_of_bonding": 3, "is_polar": true, "nearest_neighbours_Å": {"P–P": 2.19, "Au–P": 2.36}, "neighbours": {"Au1": "4 P (2 at 2.42, 1 at 2.47 and 1 at 2.48 Å) [AuP₄ tetrahedron, angles 103 to 114°]", "Au2": "4 P (2 at 2.36 and 2 at 2.90 Å, the nearest two 171° apart) [AuP₄, with angles of 89, 90, 97 and 171°]", "Au3": "4 P (1 at 2.45 and 3 at 2.52 Å) [AuP₄, with angles of 92, 105, 106 and 149°]", "P1, P2 and P3": "2 P at 2.20 to 2.22 Å and 2 Au at 2.36 to 2.52 Å", "P4 and P5": "3 P at 2.20 to 2.23 Å and 1 Au at 2.42 to 2.52 Å", "P6": "3 P (1 at 2.19 and 2 at 2.21 Å) and 1 Au at 2.90 Å", "P7": "3 P (1 at 2.19, 1 at 2.20 and 1 at 2.27 Å)"}, "lowest_mixture_of_other_formulas": [{"formula": "AuP10", "space_group": "P-1", "share_of_atoms": 0.601, "formation_energy_eV_per_atom": -0.045, "structure_is_by_analogy": true}, {"formula": "Au2P3", "space_group": "C2/m", "share_of_atoms": 0.399, "formation_energy_eV_per_atom": -0.166, "structure_is_from": "the Materials Project"}], "energy_above_that_mixture_meV_per_atom": 20}, "structure": {"cell": {"a": 12.907, "b": 7.536, "c": 6.506, "beta": 118.89}, "sites": [["Au", "2a", 0, 0, 0], ["Au", "2a", 0.3034, 0, 0.8752], ["Au", "2a", 0.6005, 0, 0.7998], ["P", "2a", 0.0996, 0, 0.7559], ["P", "2a", 0.5121, 0, 0.0583], ["P", "2a", 0.7823, 0, 0.7498], ["P", "4b", 0.0161, 0.2347, 0.5353], ["P", "4b", 0.0747, 0.2513, 0.2644], ["P", "4b", 0.2642, 0.2688, 0.5254], ["P", "4b", 0.3336, 0.3492, 0.292]], "relaxed_in": "r²SCAN", "before_relaxation": {"source": "a calculated one from the Open Quantum Materials Database", "space_group": "Cm", "cell": {"a": 12.984, "b": 7.578, "c": 6.508, "beta": 118.79}, "sites": [["Au", "2a", 0, 0, 0], ["Au", "2a", 0.2985, 0, 0.7912], ["Au", "2a", 0.609, 0, 0.8205], ["P", "2a", 0.1018, 0, 0.7543], ["P", "2a", 0.5078, 0, 0.0545], ["P", "2a", 0.7824, 0, 0.7547], ["P", "4b", 0.013, 0.2344, 0.5392], ["P", "4b", 0.0699, 0.2533, 0.2642], ["P", "4b", 0.2598, 0.2718, 0.5249], ["P", "4b", 0.3307, 0.3496, 0.2899]]}}, "notes_on_the_results": {"notes": ["DFT reaches this structure both by itself and after a learned potential has taken the relaxation's first steps. No distortion of lower symmetry was looked for, except any that an order of spins or orbitals brings, so the crystal may be unstable against one.", "With a gap as narrow as this crystal's, r²SCAN can put the wrong valley lowest, as it does in Ge.", "The crystal's relaxation moved far from the starting structure.", "Through its 4 P, each Au shares corners with 2 Au (Au–P–Au 117 to 138°).", "No moments survive from a start with parallel spins.", "The band gap is indirect, from Γ to a point near k = (0.33, 0.35, −0.37). The least direct gap lies at Γ. Here k is in the reciprocal axes of the conventional cell.", "At its size, the gap in r²SCAN is typically 20 to 40% too narrow, by our tests, and can be under half the real one."]}, "run_times": {"relaxation_and_ground_state": ["The learned potential PET-MAD, first guess at the structure, which DFT may not use (14 atoms): 13 s on 4 vCPUs (AMD EPYC).", "r²SCAN single point, 3 runs (14 atoms): from 13 s (48 k-points) to 20 s (30 k-points, spin-polarised) on 4 vCPUs (AMD EPYC), summing to 51 s.", "r²SCAN single point, 3 runs (14 atoms): from 9 s to 13 s (both of those: 192 k-points) on 16 vCPUs (AMD EPYC), summing to 33 s.", "r²SCAN relaxation (14 atoms, 72 k-points, 13 steps): 26 s on 16 vCPUs (AMD EPYC).", "r²SCAN relaxation (14 atoms, 30 k-points, 9 steps): 33 s on 4 vCPUs (AMD EPYC).", "r²SCAN single point with band energies, 2 runs (14 atoms, 80 k-points): 9 s (bands at 34 k-points) and 16 s (bands at 145 k-points) on 16 vCPUs (AMD EPYC).", "r²SCAN single point with band energies (14 atoms, 80 k-points, bands at 15 k-points): 21 s on 4 vCPUs (AMD EPYC).", "r²SCAN+SOC single point with band energies (14 atoms, 48 k-points, bands at 12 k-points): 18 s on 16 vCPUs (AMD EPYC).", "Together these used 35 vCPU-minutes."]}}